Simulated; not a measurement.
{"material": "amorphous Sm₀.₆Y₀.₄O₁.₅ on GaN", "family": "amorphous insulators on GaN and silicon carbide", "design": {"channel": "GaN", "host": "Sm", "guest": "Y", "share": 0.4, "nitrogen": 0}, "what": "one cell of amorphous Sm₀.₆Y₀.₄O₁.₅", "formula": "Sm24Y16O60", "method": "Quenched from the melt with the learned potential PET-MAD, which also gave the vibrations, and relaxed with its cell in r²SCAN (our DFT code). The gap with vibrations is from one snapshot, so its difference from the gap at rest is noisy. A gap is at Γ. It passes over one filled level for every 20 anions, and up to as many empty ones that are spread over fewer than ten atoms. The optical permittivity is from r²SCAN in VASP.", "check_against_measurements": {"summary": "Barriers for holes were compared with 18 photoemission values from three groups, mostly of simple oxides on GaN. A change of insulator within one group's values was 0.63 eV off, against 1.03 eV for predicting no change, but among the metal oxides alone it was hardly better than predicting no change. Barriers for electrons failed the same check (1.6 eV off, no better than no change), and oxynitrides, the interface's own dipole and the other properties are unchecked.", "properties": {"barrier for holes": {"bar": "missed, with an error in a change of 0.63 eV, where 0.5 was allowed and predicting no change gives 1.03", "least_change_taken_as_resolved": "0.65 eV"}}, "failed": {"barrier for electrons": "an error in a change of 1.63 eV, against a bar of 0.50 and 1.60 for predicting no change"}}, "caveats": ["The learned potential treated Sm as Y. DFT has Sm with its 4f shell in the core, so the edges leave out any 4f levels.", "The hybrid's gaps of these glasses can miss those of real films by about 2 eV either way. Silica's is 9.9 eV against a measured 8.9 (Afanas'ev and Stesmans, 2000), and MgO's barriers on GaN are 2.3 eV for holes and 0.1 for electrons, against a measured 1.2 and 2.8 (Supardan and colleagues, 2019)."], "caution": "Some of these results are doubtful; see the notes after them.", "quench_ps": 13.8, "partly_crystallised": false, "density_g_cm3": 6.216, "optical_permittivity_zz": 3.946, "gap_ev": {"r2scan": 3.871, "hse06": 4.851, "dielectric_dependent_pbe0": 5.612, "dielectric_dependent_pbe0_with_vibrations": 5.272}, "cations": {"Sm": {"anions_around": 6.0, "median_bond_angstrom": 2.356}, "Y": {"anions_around": 5.875, "median_bond_angstrom": 2.279}}, "largest_force_left_ev_angstrom": 0.06, "structure_from_learned_potential": {"lattice_angstrom": [[11.511, 0.0, 0.0], [0.0, 11.511, 0.0], [0.0, 0.0, 11.511]], "sites_fractional": [["Sm", 0.0051, 0.507, 0.0288], ["O", 0.9583, 0.606, 0.4123], ["O", 0.3243, 0.3888, 0.9274], ["Y", 0.0318, 0.0126, 0.7552], ["Sm", 0.3104, 0.5501, 0.0492], ["Sm", 0.6899, 0.2536, 0.3295], ["Y", 0.3319, 0.5409, 0.5447], ["Sm", 0.1604, 0.9705, 0.4477], ["O", 0.73, 0.6305, 0.4723], ["O", 0.8645, 0.4827, 0.6711], ["O", 0.152, 0.5789, 0.6254], ["Sm", 0.0786, 0.7881, 0.9591], ["O", 0.1114, 0.8465, 0.7849], ["Y", 0.3413, 0.987, 0.9156], ["O", 0.8078, 0.2163, 0.1568], ["Y", 0.9185, 0.3197, 0.7798], ["Sm", 0.9666, 0.2296, 0.284], ["O", 0.3575, 0.396, 0.4225], ["Sm", 0.4808, 0.4438, 0.8111], ["Y", 0.6957, 0.4664, 0.5803], ["O", 0.9197, 0.9116, 0.9324], ["O", 0.4908, 0.8711, 0.9786], ["Y", 0.1493, 0.2208, 0.9589], ["O", 0.6202, 0.0039, 0.6963], ["Y", 0.1882, 0.0216, 0.1782], ["Sm", 0.3565, 0.7623, 0.3568], ["O", 0.7265, 0.0685, 0.9274], ["O", 0.2333, 0.6061, 0.3878], ["Y", 0.8884, 0.0813, 0.0285], ["Sm", 0.2152, 0.4359, 0.2977], ["Sm", 0.7922, 0.6002, 0.826], ["O", 0.1005, 0.076, 0.5914], ["Y", 0.4905, 0.4862, 0.3044], ["O", 0.829, 0.3843, 0.428], ["Sm", 0.8764, 0.7529, 0.5388], ["Sm", 0.4786, 0.0397, 0.3286], ["O", 0.3674, 0.12, 0.5789], ["Sm", 0.1933, 0.4732, 0.7834], ["O", 0.0746, 0.3849, 0.9052], ["O", 0.2065, 0.9084, 0.0237], ["Sm", 0.5097, 0.7242, 0.8238], ["O", 0.5862, 0.3326, 0.9429], ["O", 0.5705, 0.3293, 0.6858], ["O", 0.2145, 0.1116, 0.8142], ["O", 0.6187, 0.5678, 0.7457], ["Y", 0.2152, 0.208, 0.6515], ["Sm", 0.6296, 0.7667, 0.3831], ["O", 0.0098, 0.8434, 0.4332], ["O", 0.2804, 0.8388, 0.5346], ["O", 0.0513, 0.1648, 0.112], ["O", 0.9234, 0.6614, 0.9657], ["O", 0.1756, 0.6189, 0.9182], ["Y", 0.0008, 0.4544, 0.5265], ["O", 0.8308, 0.1275, 0.3857], ["O", 0.2978, 0.0614, 0.3299], ["Sm", 0.7585, 0.0726, 0.56], ["Sm", 0.4469, 0.9571, 0.6119], ["O", 0.3826, 0.861, 0.7631], ["O", 0.0775, 0.3436, 0.6708], ["O", 0.0458, 0.0543, 0.3106], ["O", 0.8948, 0.448, 0.167], ["O", 0.839, 0.4302, 0.9182], ["O", 0.2921, 0.1368, 0.059], ["O", 0.3631, 0.4034, 0.1736], ["O", 0.1427, 0.5542, 0.1612], ["O", 0.5497, 0.1592, 0.1889], ["Sm", 0.6257, 0.1802, 0.8075], ["O", 0.4774, 0.6301, 0.4383], ["Sm", 0.2344, 0.7495, 0.6929], ["Sm", 0.6002, 0.0134, 0.0658], ["O", 0.4134, 0.6438, 0.1999], ["Sm", 0.7404, 0.3647, 0.0649], ["O", 0.7647, 0.8818, 0.4456], ["Sm", 0.4674, 0.2781, 0.5365], ["O", 0.8747, 0.9646, 0.6629], ["O", 0.9768, 0.8053, 0.1765], ["O", 0.5316, 0.8842, 0.2214], ["Y", 0.4356, 0.2611, 0.0545], ["O", 0.4954, 0.8852, 0.4483], ["O", 0.3718, 0.6089, 0.7304], ["Y", 0.0816, 0.7076, 0.3025], ["O", 0.7794, 0.9573, 0.1452], ["O", 0.0802, 0.3449, 0.3846], ["O", 0.6886, 0.7516, 0.9286], ["O", 0.7044, 0.6913, 0.2117], ["Y", 0.8897, 0.9479, 0.3131], ["O", 0.4722, 0.6057, 0.9605], ["O", 0.6518, 0.4259, 0.2194], ["Sm", 0.806, 0.533, 0.3101], ["O", 0.98, 0.1582, 0.8745], ["O", 0.5912, 0.3861, 0.44], ["Sm", 0.7665, 0.9038, 0.8047], ["O", 0.489, 0.1122, 0.9317], ["O", 0.7847, 0.2103, 0.6939], ["O", 0.5884, 0.1414, 0.4538], ["Y", 0.8215, 0.7817, 0.0761], ["O", 0.3326, 0.3775, 0.6667], ["O", 0.8147, 0.744, 0.7138], ["Y", 0.5424, 0.7317, 0.098], ["O", 0.2084, 0.8476, 0.2853]]}, "structure_after_r2scan": {"lattice_angstrom": [[11.967, 0.062, -0.286], [0.062, 11.451, -0.206], [-0.286, -0.206, 11.69]], "sites_fractional": [["Sm", 0.0053, 0.5007, 0.0388], ["O", 0.9656, 0.6043, 0.4376], ["O", 0.3276, 0.3927, 0.926], ["Y", 0.0336, 0.0222, 0.7383], ["Sm", 0.3129, 0.5545, 0.0535], ["Sm", 0.6951, 0.2564, 0.3313], ["Y", 0.3321, 0.5381, 0.5443], ["Sm", 0.1636, 0.9803, 0.4381], ["O", 0.7333, 0.6336, 0.4728], ["O", 0.855, 0.4719, 0.6727], ["O", 0.1562, 0.5723, 0.6192], ["Sm", 0.0738, 0.7881, 0.9379], ["O", 0.091, 0.845, 0.7624], ["Y", 0.3399, 0.9935, 0.9176], ["O", 0.8036, 0.2098, 0.1567], ["Y", 0.9178, 0.3164, 0.781], ["Sm", 0.9612, 0.2391, 0.2892], ["O", 0.3692, 0.3968, 0.4181], ["Sm", 0.4779, 0.4499, 0.8108], ["Y", 0.6879, 0.487, 0.5819], ["O", 0.9153, 0.9057, 0.9517], ["O", 0.4823, 0.8743, 0.981], ["Y", 0.1434, 0.2161, 0.9567], ["O", 0.6193, 0.9969, 0.6963], ["Y", 0.1817, 0.026, 0.1691], ["Sm", 0.3505, 0.7585, 0.3516], ["O", 0.734, 0.0772, 0.9326], ["O", 0.2369, 0.6006, 0.3886], ["Y", 0.8939, 0.083, 0.0338], ["Sm", 0.2203, 0.4208, 0.2952], ["Sm", 0.7874, 0.595, 0.834], ["O", 0.0981, 0.0847, 0.5852], ["Y", 0.4973, 0.4864, 0.3084], ["O", 0.8464, 0.377, 0.4104], ["Sm", 0.8845, 0.7594, 0.5514], ["Sm", 0.4756, 0.0451, 0.3163], ["O", 0.3575, 0.12, 0.5692], ["Sm", 0.1916, 0.4724, 0.7838], ["O", 0.0754, 0.3818, 0.9059], ["O", 0.1958, 0.9198, 0.0094], ["Sm", 0.505, 0.7371, 0.823], ["O", 0.5793, 0.3355, 0.9447], ["O", 0.5746, 0.3351, 0.6858], ["O", 0.2122, 0.1146, 0.8081], ["O", 0.6144, 0.5777, 0.7417], ["Y", 0.2169, 0.2109, 0.6508], ["Sm", 0.629, 0.7709, 0.3768], ["O", 0.0182, 0.8494, 0.4438], ["O", 0.2822, 0.8421, 0.5263], ["O", 0.0554, 0.178, 0.1117], ["O", 0.9239, 0.6607, 0.9742], ["O", 0.177, 0.6213, 0.9168], ["Y", 0.9971, 0.4439, 0.5296], ["O", 0.8339, 0.1221, 0.3902], ["O", 0.2934, 0.0587, 0.3162], ["Sm", 0.7541, 0.0677, 0.5571], ["Sm", 0.4425, 0.9564, 0.607], ["O", 0.3713, 0.8727, 0.7611], ["O", 0.0729, 0.3373, 0.6759], ["O", 0.0391, 0.0466, 0.2924], ["O", 0.9019, 0.4349, 0.1735], ["O", 0.8399, 0.4194, 0.9216], ["O", 0.292, 0.1402, 0.0561], ["O", 0.3734, 0.4044, 0.1738], ["O", 0.151, 0.5473, 0.1641], ["O", 0.5496, 0.1675, 0.1829], ["Sm", 0.6267, 0.182, 0.8075], ["O", 0.4748, 0.6263, 0.4464], ["Sm", 0.2281, 0.7545, 0.6797], ["Sm", 0.6099, 0.018, 0.0648], ["O", 0.4285, 0.6492, 0.2029], ["Sm", 0.737, 0.3628, 0.0681], ["O", 0.7682, 0.8824, 0.4462], ["Sm", 0.4702, 0.277, 0.5346], ["O", 0.8762, 0.955, 0.662], ["O", 0.9251, 0.7428, 0.2322], ["O", 0.5525, 0.8957, 0.214], ["Y", 0.4339, 0.2639, 0.047], ["O", 0.4885, 0.8873, 0.4358], ["O", 0.37, 0.6165, 0.7251], ["Y", 0.0784, 0.7015, 0.3262], ["O", 0.798, 0.9577, 0.149], ["O", 0.0912, 0.342, 0.3981], ["O", 0.6869, 0.7593, 0.936], ["O", 0.6956, 0.6894, 0.2031], ["Y", 0.8904, 0.9436, 0.3206], ["O", 0.4706, 0.6121, 0.9571], ["O", 0.6577, 0.4323, 0.2266], ["Sm", 0.8189, 0.5503, 0.306], ["O", 0.9813, 0.1492, 0.8746], ["O", 0.5979, 0.3876, 0.4446], ["Sm", 0.7732, 0.9054, 0.809], ["O", 0.4881, 0.1121, 0.9283], ["O", 0.7871, 0.2002, 0.7032], ["O", 0.5891, 0.1391, 0.4509], ["Y", 0.822, 0.7791, 0.0825], ["O", 0.3333, 0.376, 0.6633], ["O", 0.8264, 0.7359, 0.7261], ["Y", 0.5447, 0.7342, 0.0959], ["O", 0.1921, 0.8397, 0.2736]]}, "notes_on_the_results": {"known_limit": "Against 12 measured cases on GaN and SiC, ten of this method's conduction edges were within about 0.8 eV, as often high as low. MgO's was about 3 eV too low, and that of an oxide of Al and Ti 1.5 eV too high. So a change in the barrier for electrons between insulators was no better than predicting none. Where our DFT code holds a lanthanide's 4f shell in the core, it uses pslibrary's PAW files with an added f projector. That projector was set by agreement with VASP, so a repeat in VASP isn't wholly independent. "}, "run_times": ["r²SCAN and HSE06 on the channel's crystal in our DFT code (4 atoms): 11 s on 16 vCPUs (Intel Xeon).", "melt, quench and vibrations of the glass with PET-MAD, 6 runs (100 atoms): 1,349 to 2,291 s each on 4 vCPUs (AMD EPYC).", "r²SCAN relaxation of the glass in our DFT code, 6 runs (100 atoms): 119 to 836 s each on 16 vCPUs (AMD EPYC, Intel Xeon).", "levels of the glass in our DFT code, once with HSE06 and twice with dielectric-dependent PBE0, 6 runs (100 atoms): 245 to 994 s each on 16 vCPUs (AMD EPYC, Intel Xeon).", "melt and quench of the insulator on the channel with PET-MAD, 10 runs (277 atoms): 1,003 to 1,555 s each on 16 vCPUs (AMD EPYC).", "r²SCAN relaxation of the stack in our DFT code, 10 runs (367 atoms): 505 to 1,179 s each on 16 vCPUs (AMD EPYC, Intel Xeon)."]}